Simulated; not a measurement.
{"formula": "In3Sn2Bi2", "space_group": "Immm", "property": "Mössbauer parameters", "of": {"nucleus": "119Sn"}, "method": {"name": "r²SCAN+rVV10", "program": "dft", "known_error": "In our tests its isomer shifts missed 27 measured ones by 0.12 mm/s on average, and its splittings were typically a quarter off, and too large for tin(II)."}, "notes": ["The parameters are for atoms at rest. Velocities are for the γ ray of 23.87 keV. The splitting has the sign of eQVzz, for the excited level's tabulated quadrupole moment Q of −132 mb (Stone, IAEA, INDC(NDS)-0833, 2021).", "The isomer shift is against CaSnO₃ or SnO₂, from the density at the nucleus by a straight line that is fitted to the measured shifts of 27 sites. How well it ranks similar crystals hasn't been tested.", "Spin–orbit coupling is left out, which can move the gradients at and beside In, Sn and Bi. In our tests it moved some heavy elements' by next to nothing, and Bi's in Bi₂Se₃ by over half."], "structure": {"cell": {"a": 3.278, "b": 5.383, "c": 22.522}, "sites": [["In", "2a", 0, 0, 0], ["In", "4j", 0.5, 0, 0.2934], ["Sn", "4i", 0, 0, 0.4327], ["Bi", "4j", 0.5, 0, 0.1476]], "relaxed_in": "r²SCAN+rVV10", "starting_structure": "a calculated one from the Alexandria database"}, "values": {"sites": {"Sn": {"isomer_shift_mm_per_s": 2.73, "quadrupole_splitting_mm_per_s": -0.35, "Vzz_1e21_V_per_m2": 4.18, "asymmetry": 0.02, "Vzz_axis": "along b"}}}, "ground_state": {"method": "r²SCAN+rVV10", "program": "dft", "energy_above_hull_meV_per_atom": 111, "magnetic_order": "none"}, "notes_on_the_results": {"notes": ["At Sn, a coarser mesh of k-points changes the quadrupole splitting by 0.06 mm/s.", "By Löwdin's projections, Sn's valence shell holds 1.62 s and 2.34 p electrons, of which the p orbital along the axis of Vzz holds 0.75 electrons, and the two across it 0.80 each on average. These counts move charge from anions to cations, so they compare only between sites with like neighbours, and to about 0.03 electron. In our tests an imbalance of under 0.2 electron followed the gradient poorly. In a few test crystals an s electron was worth about +3.6 mm/s of shift, and a p electron −0.4."]}, "run_times": {"this_property": ["r²SCAN+rVV10 single point with electric field gradients, 2 runs (7 atoms): 12 s (1,875 k-points) and 12 s (960 k-points) on 16 vCPUs (AMD EPYC).", "r²SCAN+rVV10 single point (7 atoms, 405 k-points): 32 s on 4 vCPUs (AMD EPYC).", "Together these used 8.5 vCPU-minutes."]}}